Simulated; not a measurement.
{"fragment": "AlH3F", "formula": "AlH3F", "face": "Mo(110)", "about": "Part of a network of reactions for the thermal atomic layer deposition of Mo on itself. The slab was cut from the crystal at rev-vdW-DF2's lattice (a = 3.149 Å), and is 6.7 Å thick, with its lowest 50% of atoms held. In rev-vdW-DF2's tests of this slab with Cl, CO and an adatom, a finer k-mesh than the energies' moved an energy of adsorption by up to 0.03 eV (1.5%), a wider cell (where the site was the same) by 0.02 eV (0.8%), and more held layers by 0.02 eV (0.9%), where the percentages are of those energies' mean size. ", "method": "Plane-wave PAW DFT. rev-vdW-DF2 made the structures and vibrations, from starts that learned potentials proposed, and r²SCAN+rVV10, optB88-vdW and RPBE are single points on those structures. optB88-vdW is close kin to rev-vdW-DF2, so their agreement shows little, and RPBE has no dispersion, so it binds large fragments too weakly. A star marks what is adsorbed. Each fragment is alone in its cell on a clean face, where a film that grows is crowded and rough. Energies are electronic, with no zero-point energy unless they say so. The slab is Mo64, with its lowest 32 atoms held, in a cell of 1.12 nm² by 22.5 Å, with a dipole correction. Its k-mesh is 2×2 shifted for structures and 3×3 for energies, which are extrapolated from a Gaussian smearing of 0.2 eV. Each energy had a search for lower electronic states. rev-vdW-DF2's also tested for a magnet, and the other methods have spin only where it found one. Free molecules and solids were relaxed in rev-vdW-DF2 too, in cells and meshes of their own, and each method has one cutoff for them and the slab. Atoms count as bonded within 1.22 times the sum of their covalent radii plus 0.1 Å, and hollows of different stacking aren't told apart. Wavenumbers are with the slab held still, so by the reduced mass the stretch of a bond to one of its atoms is too low, by up to about half where that atom is much the lighter.", "search": "The learned potential PET-MAD relaxed 40 starts, which were made by docking it at random sites. Another learned potential relaxed 96 more starts. DFT relaxed 4 of the proposed structures.", "known_errors": ["Against 9 binding energies of H, O and small molecules on Ru, Rh and Ir, derived from measurements, the mean absolute error was 0.33 eV (29% of the mean size) in rev-vdW-DF2, 0.49 (43%) in r²SCAN+rVV10, 0.33 (29%) in optB88-vdW and 0.29 (25%) in RPBE. In rev-vdW-DF2, all of them were too strong. RPBE's error is mostly that of NH₃ and two alkanes, which it binds too weakly or not at all. In rev-vdW-DF2, 7 differences between them of over 0.2 eV (0.61 on average) were 25% off, and 100% had the right sign. So rev-vdW-DF2 missed our pass mark (0.2 eV and 25%, with differences under 50% off and 85% right in sign). Trends between faces are barely tested. No measured case had a halogen, a precursor or a large ligand, or was on Mo or a compound.", "In all 26 whole reactions that were checked against tabulated enthalpies (of metal halides, carbonyls and RuO₄), all four methods put the way from the gaseous precursor to the film too far uphill, by a mean 1.6 to 1.9 eV a molecule (47% to 57% of the mean size). Their spread doesn't show this error, and how it's shared among the steps is unknown.", "A random 75 early fragments were searched again, about three times as hard and from another seed. In rev-vdW-DF2 that found a state over 0.1 eV lower (3% of a mean formation energy) in 6 of them, by at most 0.8 eV. The larger ones among them had had about 50 to 65 starts on PET-MAD, where later ones have 112."], "first_starts_that_became_something_else_on_PET-MAD": {"AlF* + 3 H*": 21, "AlH2F* + H*": 12, "AlHF* + 2 H*": 6, "AlH* + F* + 2 H*": 1}, "outcome": "No minimum was found in which it stays whole. In rev-vdW-DF2 the lowest of its starts relaxed to AlF* + 3 H*.", "run_times": ["a search for a fragment's poses with the learned potential PET-MAD (69 atoms): 96 s on 16 vCPUs (AMD EPYC).", "relaxations with a learned potential, and not DFT (69 atoms): 13 s on one shared H100.", "rev-vdW-DF2 relaxation of a slab, 5 runs (64 to 69 atoms): 29 to 368 s each on 16 vCPUs (AMD EPYC, Intel Xeon).", "rev-vdW-DF2 single point on a slab, with a search for lower electronic states, 2 runs (64 atoms): 19 to 242 s each on 16 vCPUs (AMD EPYC).", "r²SCAN+rVV10 single point on a slab, with a search for lower electronic states (64 atoms): 123 s on 16 vCPUs (AMD EPYC).", "optB88-vdW single point on a slab, with a search for lower electronic states (64 atoms): 37 s on 16 vCPUs (AMD EPYC).", "RPBE single point on a slab, with a search for lower electronic states (64 atoms): 32 s on 16 vCPUs (AMD EPYC)."]}